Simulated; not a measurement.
{"formula": "NiCr3S6", "space_group": "R-3", "property": "orbital make-up of the electronic states", "method": {"name": "r²SCAN, with Löwdin's projections of the states", "program": "our DFT code", "known_error": "In our tests on 61 crystals, our DFT code and VASP agreed within 0.05 eV on a centre and 1 point on a share nine times in ten, but another choice of orbitals often changes a share by 10 to 60% of itself, and typically moves a centre by 0.1 eV, or by 0.3 for an early metal's d and 0.7 for a metal's p."}, "notes": ["Our DFT code projects the states on free atoms' orbitals, made orthogonal by Löwdin's method, and our own script averages over energy, so counts and shares are approximate.", "A shell's centre is the mean energy of the middle 80% of its filled states, over all its element's atoms, and its marks are the means around their 10% and 90% points. Its count includes its share of the bonds, so a formally empty shell has one too.", "Energies are from the Fermi level, and states are counted down to −12 eV, or −17 for Cr 3d and S 3p. A shell may have gaps between its marks, so its centre is a mean and needn't be a level. Weight in a distant band can pull a mark far out, and the centre too.", "Densities of states are of both spins, and are converged to about 5%, except beside narrow peaks and in dips. Those at the Fermi level are averaged over about 0.1 eV, so beside a steep edge they take in its tail.", "The rest of the states lies in shells that aren't named, such as most elements' outer s, or in no orbital, as between the atoms. Most metals' empty p shells aren't projected on, so their neighbours' counts and shares take in part of that weight.", "The remaining notes are on the crystal's structure and ground state.", "Without a U, r²SCAN can turn an insulating sulfide or selenide with moments into a metal, as r²SCAN did GaV₄S₈ in our tests, though most such metals had no gap in HSE06 either.", "r²SCAN can give a metal moments that are too large, or that the real one lacks, and can choose the wrong order."], "caution": "The crystal's structure or ground state is in some doubt; see the notes after the results.", "structure": {"cell": {"a": 5.954, "c": 16.455}, "sites": [["Ni", "3a", 0, 0, 0], ["Cr", "3b", 0, 0, 0.5], ["Cr", "6c", 0, 0, 0.1757], ["S", "18f", 0.006, 0.3461, 0.7534]], "relaxed_in": "r²SCAN", "starting_structure": "a calculated one from the Alexandria database"}, "values": {"filled_shells": {"Ni 3d": {"electrons_per_atom": 8.5, "centre_eV": -2.31, "lower_mark_eV": -4.5, "upper_mark_eV": -0.7}, "Cr 3d": {"electrons_per_atom": 4.8, "centre_eV": -2.16, "lower_mark_eV": -5.7, "upper_mark_eV": -0.5}, "S 3p": {"electrons_per_atom": 4.6, "centre_eV": -3.08, "lower_mark_eV": -5.3, "upper_mark_eV": -0.7}}, "states_at_the_fermi_level_per_eV_per_atom": 0.43, "mean_states_per_eV_per_atom_in_ranges_from_the_fermi_level": {"−1.5 to 0 eV": 0.94, "−0.3 to 0 eV": 0.66, "0 to 0.3 eV": 0.32, "0 to 1.5 eV": 0.16}, "shares_at_the_fermi_level_percent": {"S 3p": 63, "Cr 3d": 25, "Ni 3d": 8, "the rest": 3}, "states_at_the_fermi_level_per_eV_per_atom_of_its_element": {"Ni 3d": 0.36, "Cr 3d": 0.36, "S 3p": 0.46}}, "ground_state": {"method": "r²SCAN", "program": "our DFT code", "energy_above_hull_meV_per_atom": 50, "magnetic_order": "ferrimagnetic"}, "notes_on_the_results": {"notes": ["Within 1.5 eV of the Fermi level the density of states, per eV and atom and averaged over about 0.1 eV, is highest (1.26) at the lower end of that range. Unaveraged, it is under 0.002, as in a gap or a very light band, from about +0.38 to +0.63 eV.", "The remaining notes are on the crystal's structure and ground state.", "The Ni ions lie on a symmetry axis and, by a rough count from the net moment, may have their d level partly filled, and no run started from a Jahn–Teller distortion that alternates from ion to ion. So r²SCAN could have missed a gap that needs such a distortion, or an order of the orbitals or charges."]}, "run_times": {"this_property": ["Our DFT code, r²SCAN single point with density of states (10 atoms, 7×7×7 k-mesh, 14×14×14 k-mesh for the density of states, spin-polarised): 57 s on 16 vCPUs (AMD EPYC)."]}}